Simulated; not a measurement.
{"material": "amorphous Sn₅₂Zn₃₅W₁₃ oxide", "family": "amorphous oxide semiconductors", "design": {"base": "Sn", "second": "W", "second_percent": 13, "third": "Zn", "third_percent": 35, "fourth": null, "fourth_percent": 0}, "nominal_atomic_percent": {"O": 64.03, "Sn": 18.71, "W": 4.68, "Zn": 12.59}, "method": "One cell of this glass, which learned potentials quenched from the melt and DFT then relaxed. One cell's values scatter about the glass's. Springs kept the hot anions from pairing. So fast a quench leaves more disorder than a real glass has, and the composition may really crystallise or unmix. VASP then calculated the cells in r²SCAN+rVV10 at one k-point, without spin. A cell counts as relaxed if no force is over 0.15 eV/Å. A learned potential proposes how the ions follow a strain or a field, and directions in which it slides are pinned. That can leave one cell's modulus a fifth too high. The moduli are Voigt's averages, an upper bound. Neighbours are counted within 1.32 times the cation's usual distance to its three nearest anions, and their means are over the cations. The mean bond length averages each kind of bond's median. The formation energy is from the elements' crystals and molecules, whose runs had their own cutoff and k-meshes, with no correction. The electrons' responses are plain r²SCAN's. ε∞ is from our DFT code, by perturbation theory on a 3×3×3 mesh, with the cells as VASP had relaxed them. The ions' part of κ is VASP's, with Born charges from a finite field at one k-point. The spectrum is VASP's, of independent electrons on a 3×3×3 mesh, with the empty bands raised by HSE06's shift. Tauc's line is fitted where α is 30,000 to 200,000 per cm, and no gap is given where it ends well below the cells' lowest transitions. The index is at 633 nm, from our DFT code's ε∞, with that spectrum's dispersion.", "check_against_measurements": {"summary": "Against measurements on dense films and bulk glasses of oxides and oxynitrides, this method's mean error, and its root-mean-square error in a change, were: density 1% low and 5% (45 cases); Young's modulus 18% low and 21% (29 cases); index 1% high and 3% (34 cases); dielectric constant κ 3% low and 37% (76 cases); Tauc gap 13% low and 23% (31 cases, and 1 with no value). Over amorphous materials of all sorts, they were 1% high and 2% for 50 bond lengths, and 1% high and 13% for 53 coordination numbers. No formation energy or thermal conductivity was compared. Those cases had ε∞ from VASP's finite field at one k-point, so the index and κ with our DFT code's ε∞ haven't been compared with measurements.", "properties": {"density": {"bar": "met", "least_change_taken_as_resolved": "12%"}, "Young's modulus": {"bar": "missed, with an error in a change of 21% (23% among films), against a bar of 11% and 64% for predicting no change", "least_change_taken_as_resolved": "26%"}, "refractive index": {"bar": "missed, with an error in a change of 4.1% among films, against a bar of 3.5% and 19% for predicting no change", "least_change_taken_as_resolved": "7%"}, "dielectric constant κ": {"bar": "missed, with an error in a change of 37% (45% among films), against a bar of 15% and 90% for predicting no change", "least_change_taken_as_resolved": "57%"}, "mean bond length": {"bar": "missed, with an error in a change of 2.7% among films, against a bar of 2% and 22% for predicting no change", "least_change_taken_as_resolved": "4%"}, "mean coordination number": {"bar": "missed, with an error in a change of 13% (15% among films), against a bar of 10% and 69% for predicting no change", "least_change_taken_as_resolved": "17%"}}}, "atoms_in_the_cell": {"O": 62, "Sn": 19, "W": 4, "Zn": 12}, "density_g_per_cm3": 6.632, "youngs_modulus_gpa": 118.541, "mean_coordination": 5.343, "mean_bond_length_angstrom": 2.019, "formation_energy_ev_per_atom": -1.798, "static_dielectric_constant": 17.447, "refractive_index": 2.153, "tauc_gap_ev": 2.972, "bulk_modulus_gpa": 86.52, "shear_modulus_gpa": 46.609, "electronic_dielectric_constant": 4.415, "hse06_gap_between_levels_at_gamma_ev": 2.651, "failures": [], "structure_from_the_learned_potential": {"cubic_cell_side_angstrom": 10.661, "positions_angstrom": {"O": [[2.145, 1.594, 9.645], [4.766, 7.338, 8.498], [5.693, 1.134, 9.989], [10.441, 4.406, 3.261], [7.469, 6.913, 10.185], [2.068, 7.903, 8.053], [3.735, 7.499, 3.141], [0.048, 2.051, 4.945], [6.869, 3.69, 10.567], [2.998, 6.88, 0.071], [3.755, 1.684, 1.308], [9.064, 7.041, 4.068], [1.979, 10.253, 2.499], [10.656, 0.315, 0.194], [6.159, 4.137, 5.93], [3.967, 10.049, 8.233], [8.93, 8.825, 0.879], [5.397, 2.789, 8.147], [6.967, 7.836, 2.228], [7.223, 9.217, 8.972], [0.091, 2.696, 7.454], [7.041, 0.52, 6.944], [8.982, 4.759, 5.56], [8.746, 1.107, 9.18], [5.823, 6.731, 4.736], [3.064, 2.294, 6.995], [9.35, 5.752, 8.695], [8.098, 3.326, 7.705], [0.437, 6.853, 10.426], [5.942, 1.751, 3.022], [9.392, 5.132, 0.831], [7.215, 10.556, 1.244], [1.482, 6.519, 3.751], [3.364, 4.703, 2.375], [5.006, 1.559, 5.565], [9.654, 10.601, 3.09], [3.904, 3.837, 4.687], [8.0, 2.125, 4.739], [1.227, 9.456, 5.008], [4.975, 9.201, 5.545], [10.333, 3.262, 10.214], [1.221, 4.633, 0.834], [8.984, 2.556, 1.747], [0.931, 2.137, 2.13], [7.21, 4.788, 2.712], [2.095, 9.427, 10.557], [5.388, 5.902, 0.897], [9.121, 8.895, 6.761], [10.08, 8.679, 9.002], [3.835, 4.821, 7.225], [7.113, 6.81, 7.119], [7.308, 9.556, 4.164], [0.771, 0.077, 7.713], [4.702, 10.139, 3.109], [3.773, 4.16, 10.131], [0.233, 8.254, 2.194], [3.359, 6.889, 5.812], [0.355, 6.899, 6.459], [4.977, 9.238, 0.3], [2.56, 1.408, 4.393], [1.361, 4.956, 8.702], [1.504, 4.745, 5.621]], "Sn": [[0.489, 8.864, 7.045], [3.516, 8.529, 9.504], [8.898, 8.714, 2.953], [5.572, 8.432, 3.618], [5.342, 0.493, 1.428], [10.549, 5.819, 4.787], [0.784, 0.654, 3.743], [0.193, 8.869, 0.204], [2.118, 6.013, 7.191], [6.948, 8.727, 0.304], [7.147, 2.376, 9.175], [6.679, 0.665, 4.938], [9.263, 2.793, 6.127], [8.439, 7.616, 8.397], [1.899, 8.434, 3.288], [3.286, 5.659, 4.183], [0.135, 1.574, 9.15], [7.388, 5.337, 0.809], [5.195, 7.451, 6.596]], "W": [[4.65, 3.332, 6.548], [10.571, 3.584, 1.692], [0.008, 5.238, 9.879], [3.712, 5.382, 0.706]], "Zn": [[5.771, 10.52, 8.274], [3.911, 2.442, 3.255], [7.523, 4.986, 7.052], [7.476, 2.926, 2.968], [8.556, 10.389, 7.834], [9.026, 0.648, 1.249], [3.999, 2.279, 9.904], [2.069, 0.631, 0.779], [2.637, 0.675, 7.921], [1.595, 2.773, 5.905], [3.775, 0.047, 4.969], [7.486, 5.817, 4.282]]}}, "structure_relaxed_by_dft": {"cubic_cell_side_angstrom": 10.608, "positions_angstrom": {"O": [[2.136, 1.611, 9.581], [4.751, 7.291, 8.476], [5.66, 1.118, 9.951], [10.39, 4.399, 3.247], [7.397, 6.875, 10.104], [2.066, 7.866, 8.024], [3.724, 7.422, 3.064], [0.032, 2.045, 4.918], [6.847, 3.68, 10.608], [2.939, 6.875, 0.097], [3.724, 1.699, 1.292], [8.997, 6.983, 4.064], [1.974, 10.208, 2.485], [0.005, 0.327, 0.206], [6.218, 4.107, 5.903], [3.96, 10.005, 8.173], [8.884, 8.775, 0.869], [5.406, 2.807, 8.135], [6.928, 7.721, 2.169], [7.181, 9.191, 8.902], [0.084, 2.693, 7.423], [7.066, 0.516, 6.867], [8.951, 4.724, 5.568], [8.703, 1.094, 9.191], [5.73, 6.628, 4.708], [3.066, 2.359, 6.999], [9.268, 5.72, 8.598], [8.078, 3.286, 7.729], [0.398, 6.837, 10.324], [5.897, 1.714, 3.017], [9.328, 5.126, 0.814], [7.165, 10.501, 1.242], [1.472, 6.481, 3.721], [3.305, 4.592, 2.397], [4.993, 1.533, 5.593], [9.613, 10.525, 3.087], [3.945, 3.816, 4.684], [7.966, 2.1, 4.68], [1.239, 9.395, 4.979], [4.978, 9.143, 5.516], [10.291, 3.256, 10.175], [1.248, 4.648, 0.815], [8.959, 2.541, 1.746], [0.97, 2.154, 2.122], [7.178, 4.774, 2.744], [2.089, 9.414, 10.487], [5.277, 5.823, 0.935], [9.09, 8.856, 6.683], [10.02, 8.678, 8.937], [3.907, 4.878, 7.162], [7.072, 6.786, 7.046], [7.27, 9.47, 4.099], [0.778, 0.092, 7.645], [4.666, 10.044, 3.087], [3.709, 4.162, 10.036], [0.245, 8.186, 2.162], [3.295, 6.909, 5.758], [0.348, 6.851, 6.448], [4.938, 9.181, 0.311], [2.55, 1.416, 4.39], [1.342, 4.912, 8.648], [1.53, 4.721, 5.579]], "Sn": [[0.508, 8.819, 6.989], [3.507, 8.494, 9.463], [8.865, 8.634, 2.936], [5.553, 8.331, 3.577], [5.284, 0.477, 1.42], [10.496, 5.794, 4.773], [0.781, 0.647, 3.741], [0.199, 8.837, 0.192], [2.129, 5.976, 7.165], [6.911, 8.693, 0.278], [7.12, 2.376, 9.208], [6.645, 0.643, 4.874], [9.183, 2.755, 6.107], [8.392, 7.603, 8.319], [1.911, 8.381, 3.248], [3.275, 5.621, 4.171], [0.139, 1.57, 9.104], [7.308, 5.382, 0.87], [5.142, 7.388, 6.564]], "W": [[4.678, 3.323, 6.505], [10.528, 3.577, 1.68], [10.579, 5.214, 9.807], [3.582, 5.331, 0.715]], "Zn": [[5.761, 10.489, 8.164], [3.828, 2.492, 3.188], [7.523, 4.966, 7.14], [7.412, 2.909, 2.926], [8.563, 10.356, 7.797], [8.969, 0.642, 1.241], [3.989, 2.284, 9.809], [2.049, 0.665, 0.776], [2.646, 0.697, 7.854], [1.587, 2.759, 5.88], [3.764, 0.038, 4.93], [7.421, 5.68, 4.399]]}}, "run_times": ["r²SCAN response to a field in our DFT code, 4 runs (97 to 103 atoms): 29 to 33 s each on one H100."]}